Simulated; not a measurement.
{"formula": "Sr2Fe2OSe2F2", "space_group": "I4/mmm", "property": "a calculation that gave no result", "of": {"calculation": "magnetocrystalline anisotropy", "settings": {"functional": "r2SCAN", "self-consistent": false}}, "method": {"name": "magnetocrystalline anisotropy, for the crystal as relaxed in r²SCAN", "program": "dft"}, "notes": ["The remaining notes are on the crystal's structure and ground state.", "r²SCAN can choose the wrong magnetic order, or give one to a crystal that really has none.", "r²SCAN puts the magnetic metals Cr, Fe and Co too low in energy beside many of their compounds, so this crystal's energy above the hull may be too high."], "caution": "The crystal's structure or ground state is in some doubt; see the notes after the results.", "structure": {"cell": {"a": 4.069, "c": 18.755}, "sites": [["Sr", "4e", 0, 0, 0.1746], ["Fe", "4c", 0, 0.5, 0], ["O", "2a", 0, 0, 0], ["Se", "4e", 0, 0, 0.4042], ["F", "4d", 0, 0.5, 0.25]], "relaxed_in": "r²SCAN", "starting_structure": "a calculated one from the Materials Project"}, "ground_state": {"method": "r²SCAN", "program": "dft", "energy_above_hull_meV_per_atom": 26, "magnetic_order": "antiferromagnetic"}, "notes_on_the_results": {"notes": ["The anisotropy is not settled, since the spins' response to spin–orbit coupling comes out unstable. An unstable response may be the method's fault, or the calculated collinear order may be no minimum.", "The remaining notes are on the crystal's structure and ground state.", "Without a U, the gap in r²SCAN of a compound with moments on an open d shell can be several times too narrow."]}, "run_times": {"this_calculation": ["r²SCAN single point with force-theorem magnetic anisotropy, stopped by an error, 3 runs (36 atoms, 45 k-points, spin-polarised): 1.9 to 3.8 min each on 16 vCPUs (AMD EPYC), summing to 7.7 min."]}}